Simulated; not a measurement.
{"formula": "BaCaAl4O8", "space_group": "P-31m", "property": "relaxed structure and formation energy", "method": {"name": "r²SCAN", "program": "dft", "known_error": "On oxides and halides in our tests, it missed measured formation enthalpies by 0.07 eV per atom and volumes by 1% on average. Its competing phases and elements may have used any of our builds. Put on one zero, their energies agreed within 0.13 meV per atom in nine of ten, but about one magnetic run in fifty ended in another state."}, "notes": ["A learned potential took the relaxation's first steps, and DFT finished it. No distortion of lower symmetry was looked for, except any that an order of spins or orbitals brings, so the crystal may be unstable against one.", "The hull is built from a list of measured and predicted phases of these elements, in the same method. Most of those were relaxed by a learned potential and then loosely by DFT, which in a few left the potential's cell as it was.", "A label such as O1 counts that element's sites, in the structure's order.", "The formation energy is relative to bcc Ba, fcc Ca, fcc Al and O₂ molecules.", "The gap in r²SCAN is typically 20 to 30% too narrow, by our tests."], "structure": {"cell": {"a": 5.226, "c": 7.551}, "sites": [["Ba", "1a", 0, 0, 0], ["Ca", "1b", 0, 0, 0.5], ["Al", "4h", "1/3", "2/3", 0.232], ["O", "2c", "1/3", "2/3", 0], ["O", "6k", 0.354, 0, 0.2995]], "relaxed_in": "r²SCAN", "before_relaxation": {"source": "a calculated one from the Open Quantum Materials Database", "space_group": "P-31m", "cell": {"a": 5.223, "c": 7.535}, "sites": [["Ba", "1a", 0, 0, 0], ["Ca", "1b", 0, 0, 0.5], ["Al", "4h", "1/3", "2/3", 0.2335], ["O", "2c", "1/3", "2/3", 0], ["O", "6k", 0.3514, 0, 0.3017]]}}, "values": {"formation_energy_eV_per_atom": -3.335, "energy_above_hull_meV_per_atom": 0, "cohesive_energy_eV_per_atom": 6.28, "band_gap_eV": 5.36, "gap_is_direct": true, "least_direct_gap_eV": 5.36, "density_g_per_cm3": 3.84, "volume_Å3_per_atom": 12.76, "magnetic_order": "none", "dimensions_of_bonding": 3, "is_polar": false, "nearest_neighbours_Å": {"Al–O": 1.75, "Ca–O": 2.39, "Ba–O": 2.92}, "neighbours": {"Ba": "12 O (6 at 2.92 and 6 at 3.02 Å) [BaO₁₂ cuboctahedron]", "Ca": "6 O at 2.39 Å [CaO₆ octahedron, angles 84 to 96°]", "Al": "4 O (1 at 1.75 and 3 at 1.77 Å) [AlO₄ tetrahedron]", "O1": "2 Al at 1.75 Å (180° apart) and 3 Ba at 3.02 Å", "O2": "2 Al at 1.77 Å (117° apart), 1 Ca at 2.39 Å and 1 Ba at 2.92 Å"}, "shortest_distances_of_other_pairs_Å": {"Al–Al": 3.02, "Ba–Al": 3.49, "Ca–Al": 3.63, "Ba–Ca": 3.78}, "lowest_mixture_of_other_formulas": [{"formula": "BaAl2O4", "space_group": "P6_3", "share_of_atoms": 0.5, "formation_energy_eV_per_atom": -3.326, "structure_is_from": "the Materials Project"}, {"formula": "CaAl2O4", "space_group": "P2_1/m", "share_of_atoms": 0.5, "formation_energy_eV_per_atom": -3.327, "structure_is_from": "the Materials Project"}], "energy_above_that_mixture_meV_per_atom": -8}, "notes_on_the_results": {"notes": ["Through its 12 O, Ba shares faces with 2 Ca, and edges with 6 Ba and 12 Al. Through its 6 O, Ca shares faces with 2 Ba, and corners with 12 Al. Through its 4 O, Al shares edges with 3 Ba, and corners with 3 Ca and 4 Al (Al–O–Al 117 to 180°).", "Another structure of this formula, one from OQMD in space group Imm2, lies 2 meV per atom below the crystal, which counts as a tie, and its volume is about 3% larger.", "The relaxed crystal is itself among the listed phases, one from OQMD.", "No moments survive from a start with parallel spins.", "The band gap is direct, at Γ."]}, "run_times": {"relaxation_and_ground_state": ["The learned potential PET-MAD, first guess at the structure, which DFT may not use (14 atoms): 14 s on 4 vCPUs (Intel Xeon).", "r²SCAN single point, 2 runs (14 atoms): 9 s (48 k-points, spin-polarised) and 9 s (245 k-points) on 4 vCPUs (AMD EPYC).", "r²SCAN relaxation (14 atoms, 48 k-points, 6 steps): 10 s on 4 vCPUs (AMD EPYC).", "r²SCAN single point with band energies, 2 runs (14 atoms, 48 k-points): 7 s (bands at 3 k-points) and 12 s (bands at 50 k-points) on 4 vCPUs (AMD EPYC).", "Together these used 4.1 vCPU-minutes."]}}